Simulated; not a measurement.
{"formula": "PbCuAsO4", "space_group": "P-1", "property": "orbital make-up of the electronic states", "method": {"name": "r²SCAN, with Löwdin's projections of the states", "program": "our DFT code", "known_error": "In our tests on 61 crystals, our DFT code and VASP agreed within 0.05 eV on a centre and 1 point on a share nine times in ten, but another choice of orbitals often changes a share by 10 to 60% of itself, and typically moves a centre by 0.1 eV, or by 0.3 for an early metal's d and 0.7 for a metal's p."}, "notes": ["Our DFT code projects the states on free atoms' orbitals, made orthogonal by Löwdin's method, and our own script averages over energy, so counts and shares are approximate.", "A shell's centre is the mean energy of the middle 80% of its filled states, over all its element's atoms, and its marks are the means around their 10% and 90% points. Its count includes its share of the bonds, so a formally empty shell has one too.", "What a shell has below the lowest energy that is counted, as in the 2s bands of N, O and F, is left out, so its count can be short.", "Energies are from the valence-band top, and states are counted down to −12 eV, or −17 for Pb 6s and As 4s. A shell may have gaps between its marks, so its centre is a mean and needn't be a level. Weight in a distant band can pull a mark far out, and the centre too.", "The shares of the highest filled and the lowest empty state are means over any states that are degenerate with them. Those within 0.3 eV can differ, since a flatter band nearby can outweigh that state.", "The rest of the states lies in shells that aren't named, such as most elements' outer s, or in no orbital, as between the atoms. Most metals' empty p shells aren't projected on, so their neighbours' counts and shares take in part of that weight.", "These states are calculated without spin–orbit coupling, which would split Pb 6p.", "The remaining notes are on the crystal's structure and ground state.", "r²SCAN binds monovalent Cu in oxides too weakly against divalent Cu and the metal, by about 0.1 eV for each Cu atom in our test against measurement. So it makes Cu₂O unstable against CuO and Cu, though the real one is stable.", "r²SCAN puts Cu's and Ag's filled d levels too high, so such a compound's gap is typically 0.8 to 1.5 eV too narrow, and can close.", "With spin–orbit coupling a gap in r²SCAN is usually too narrow, so it needn't be nearer the real one than the gap without."], "values": {"filled_shells": {"Pb 6s": {"electrons_per_atom": 1.9, "centre_eV": -6.41, "lower_mark_eV": -9.0, "upper_mark_eV": -1.9}, "Pb 6p": {"electrons_per_atom": 1.0, "centre_eV": -4.27, "lower_mark_eV": -7.1, "upper_mark_eV": -1.9}, "Cu 3d": {"electrons_per_atom": 9.6, "centre_eV": -1.15, "lower_mark_eV": -3.1, "upper_mark_eV": -0.4}, "As 4s": {"electrons_per_atom": 0.6, "centre_eV": -10.08, "lower_mark_eV": -10.6, "upper_mark_eV": -7.9}, "As 4p": {"electrons_per_atom": 1.2, "centre_eV": -6.31, "lower_mark_eV": -7.5, "upper_mark_eV": -4.1}, "O 2p": {"electrons_per_atom": 5.0, "centre_eV": -4.2, "lower_mark_eV": -7.6, "upper_mark_eV": -2.1}}, "shares_within_0.3_eV_of_the_valence_band_top_percent": {"Cu 3d": 68, "O 2p": 15, "Pb 6p": 1, "Pb 6s": 1, "the rest": 14}, "shares_within_0.3_eV_of_the_conduction_band_bottom_percent": {"Pb 6p": 46, "O 2p": 13, "Cu 3d": 10, "As 4s": 6, "As 4p": 1, "the rest": 24}, "shares_of_the_highest_filled_state_percent": {"Cu 3d": 65, "O 2p": 18, "Pb 6s": 2, "the rest": 14}, "shares_of_the_lowest_empty_state_percent": {"Pb 6p": 49, "O 2p": 11, "Cu 3d": 10, "As 4s": 5, "As 4p": 1, "the rest": 23}}, "structure": {"cell": {"a": 4.865, "b": 5.847, "c": 7.996, "alpha": 78.23, "beta": 74.97, "gamma": 84.06}, "sites": [["Pb", "2i", 0.0645, 0.2917, 0.3203], ["Cu", "2i", 0.377, 0.809, 0.9945], ["As", "2i", 0.4231, 0.2007, 0.6853], ["O", "2i", 0.2249, 0.3727, 0.5604], ["O", "2i", 0.2354, 0.9664, 0.8088], ["O", "2i", 0.2702, 0.9059, 0.4368], ["O", "2i", 0.4907, 0.3672, 0.8213]], "relaxed_in": "r²SCAN", "starting_structure": "a calculated one from the Materials Project"}, "ground_state": {"method": "r²SCAN", "program": "our DFT code", "energy_above_hull_meV_per_atom": 5, "magnetic_order": "none"}, "run_times": {"this_property": ["Our DFT code, r²SCAN single point with density of states (14 atoms, 120 k-points, 960-point k-mesh for the density of states): 44 s on 16 vCPUs (AMD EPYC)."]}}